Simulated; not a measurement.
{"formula": "Na2LiNpCl8", "space_group": "P2/m", "property": "relaxed structure and formation energy", "method": {"name": "r²SCAN+rVV10", "program": "dft", "known_error": "On compounds of Pa to Cm in our tests, with or without rVV10, it missed over 50 measured formation enthalpies by 0.07 to 0.08 eV per atom and 147 volumes by 2.2% on average."}, "notes": ["A learned potential took the relaxation's first steps, and DFT finished it. No distortion of lower symmetry was looked for, except any that an order of spins or orbitals brings, so the crystal may be unstable against one.", "The values with spin–orbit coupling rest on a further run, with no atom moved and the spins started along c. All the others leave it out. With Pa to Cm we haven't tested the coupling's effect on the formation energy against measurement, and it can differ much between functionals and between programs.", "The hull is built from a list of measured and predicted phases of these elements, in the same method. Most of those were relaxed by a learned potential and then loosely by DFT, which in a few left the potential's cell as it was.", "In our tests the cohesive energies of Th to Cm missed by up to 1 eV per atom.", "A label such as Cl1 counts that element's sites, in the structure's order.", "The formation energy is relative to bcc Na, bcc Li, α-Np and Cl₂ molecules.", "Our list of phases has no other structure of this formula, so none was compared.", "A partly filled 5f shell has several states in r²SCAN, and a calculation can end in one that is up to 0.1 eV per atom above the lowest, with another gap and another ranking of the magnetic orders.", "The moments on neptunium are the spins alone, without the orbital moment, which opposes the spin and is usually as large or larger. The real moments on neptunium, and their order, may be quite different, or they may vanish.", "Neptunium has no stable isotope, so this crystal is radioactive.", "r²SCAN+rVV10 can choose the wrong magnetic order, or give one to a crystal that really has none."], "caution": "Some of these results are doubtful; see the notes after them.", "values": {"formation_energy_eV_per_atom": -1.931, "energy_above_hull_meV_per_atom": 86, "cohesive_energy_eV_per_atom": 3.54, "band_gap_eV": 0.55, "gap_is_direct": false, "least_direct_gap_eV": 0.6, "density_g_per_cm3": 3.06, "volume_Å3_per_atom": 25.98, "magnetic_order": "ferromagnetic", "kind_of_order_is_decided_in_this_method": false, "net_moment_μB_per_formula_unit": 2.0, "formation_energy_with_spin_orbit_eV_per_atom": -1.941, "band_gap_with_spin_orbit_eV": 0.52, "dimensions_of_bonding": 3, "is_polar": false, "nearest_neighbours_Å": {"Li–Cl": 2.29, "Np–Cl": 2.51, "Na–Cl": 2.63}, "neighbours": {"Na": "6 Cl (2 at 2.63, 2 at 2.85 and 2 at 2.90 Å) [NaCl₆ octahedron, angles 74 to 100°]", "Li": "6 Cl (2 at 2.29 and 4 at 2.87 Å, the nearest two 180° apart) [LiCl₆ octahedron, uneven bonds, angles 76 to 104°]", "Np": "6 Cl (4 at 2.51 and 2 at 2.55 Å) [NpCl₆ octahedron]", "Cl1": "1 Li at 2.29 Å and 2 Na at 2.63 Å", "Cl2": "1 Np at 2.55 Å and 2 Na at 2.85 Å", "Cl3": "1 Np at 2.51 Å, 1 Li at 2.87 Å and 1 Na at 2.90 Å"}, "shortest_distances_of_other_pairs_Å": {"Na–Na": 3.57}, "lowest_mixture_of_other_formulas": [{"formula": "NaLiNpCl6", "space_group": "P-31c", "share_of_atoms": 0.75, "formation_energy_eV_per_atom": -2.189, "structure_is_from": "Alexandria"}, {"formula": "NaCl", "space_group": "Fm-3m", "share_of_atoms": 0.167, "formation_energy_eV_per_atom": -2.147, "structure_is_from": "the Materials Project"}, {"formula": "Cl2", "space_group": "Cmce", "share_of_atoms": 0.083, "formation_energy_eV_per_atom": -0.207, "structure_is_from": "the Materials Project"}], "energy_above_that_mixture_meV_per_atom": 86}, "structure": {"cell": {"a": 6.021, "b": 8.124, "c": 6.394, "beta": 94.59}, "sites": [["Na", "2i", 0, 0.2199, 0], ["Li", "1g", 0.5, 0, 0.5], ["Np", "1h", 0.5, 0.5, 0.5], ["Cl", "2m", 0.2515, 0, 0.2085], ["Cl", "2n", 0.239, 0.5, 0.1662], ["Cl", "4o", 0.2683, 0.2797, 0.6513]], "relaxed_in": "r²SCAN+rVV10", "before_relaxation": {"source": "a calculated one from the Alexandria database", "space_group": "P2/m", "cell": {"a": 6.364, "b": 8.551, "c": 6.552, "beta": 97.77}, "sites": [["Na", "2i", 0, 0.2156, 0], ["Li", "1g", 0.5, 0, 0.5], ["Np", "1h", 0.5, 0.5, 0.5], ["Cl", "2m", 0.2359, 0, 0.2215], ["Cl", "2n", 0.2182, 0.5, 0.1832], ["Cl", "4o", 0.2994, 0.2905, 0.6624]]}}, "notes_on_the_results": {"notes": ["Another state ties with parallel spins, which are shown by convention.", "The lowest orders that were compared lie within 1 meV per magnetic atom of each other, so in this method the crystal would order only below about 10 K, if at all, unless other pairs of spins couple more strongly.", "Through its 6 Cl, Na shares edges with 2 Na, and corners with 4 Li and 4 Np. Through its 6 Cl, Li shares edges with 2 Np, and corners with 8 Na. Through its 6 Cl, Np shares edges with 2 Li, and corners with 8 Na.", "The magnetic order is undecided, since the lowest states are too close to rank with confidence.", "The gap depends on the order: in r²SCAN+rVV10 and on the same k-points, another state, with opposed spins and no net moment, has a gap that is 0.06 eV wider.", "The band gap is indirect, from the zone-boundary point k = (0.5, 0.5, −0.5) to the zone-boundary point k = (0, 0.5, 0). Both edges of the gap belong to the majority spin. The least direct gap within one spin lies at the zone-boundary point k = (0.5, 0.5, −0.5). r²SCAN puts the filled 5f levels of neptunium too high and the empty ones too low, so the real gap may be much wider than r²SCAN's, as it was by 1.5 to 2 eV in our tests of three dioxides. Here k is in the reciprocal axes of the conventional cell.", "Spin–orbit coupling changes the gap by at most a third, and on average narrows the direct gaps by under a third of the least one, so the bands are taken not to be inverted by it."]}, "run_times": {"relaxation_and_ground_state": ["The learned potential PET-OMat, first guess at the structure, which DFT may not use (12 atoms): 7 s on 4 vCPUs (AMD EPYC).", "r²SCAN+rVV10 single point, 5 runs (12 atoms): from 33 s (36 k-points, light settings) to 2.5 min (36 k-points, spin-polarised) on 4 vCPUs (Intel Xeon), summing to 5.9 min.", "r²SCAN+rVV10 single point, 15 runs (spin-polarised): from 19 s (12 atoms, 48 k-points, light settings) to 3.1 min (48 atoms, 32 k-points) on 16 vCPUs (Intel Xeon), summing to 13 min.", "r²SCAN+rVV10 relaxation, 2 runs (12 atoms, 60 k-points, spin-polarised): 65 s (2 steps) and 4.1 min (13 steps) on 16 vCPUs (Intel Xeon).", "r²SCAN+rVV10 single point with band energies, 4 runs (12 atoms, spin-polarised): from 29 s (36 k-points, bands at 17 k-points) to 80 s (128 k-points, bands at 148 k-points) on 16 vCPUs (Intel Xeon), summing to 3.4 min.", "r²SCAN+rVV10+SOC single point with band energies, 2 runs (12 atoms, 36 k-points): 2.4 min (bands at 17 k-points) and 7.8 min (with a search for the band edges over many further k-points) on 16 vCPUs (Intel Xeon).", "Together these used 8.7 vCPU-hours."]}}